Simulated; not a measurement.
{"formula": "ZnGeN2", "space_group": "I-42d", "property": "relaxed structure and formation energy", "method": {"name": "r²SCAN", "program": "dft", "known_error": "On compounds other than oxides and halides in our tests, it missed measured formation enthalpies by 0.06 eV per atom and volumes by 1.6% on average. Its competing phases and elements may have used one too. Put on one zero, their energies agreed within 0.13 meV per atom in nine of ten, but about one magnetic run in fifty ended in another state."}, "notes": ["A learned potential took the relaxation's first steps, and DFT finished it. No distortion of lower symmetry was looked for, except any that an order of spins or orbitals brings, so the crystal may be unstable against one.", "The hull is built from a list of measured and predicted phases of these elements, in the same method. Most of those were relaxed by a learned potential and then loosely by DFT, which in a few left the potential's cell as it was.", "The formation energy is relative to hcp Zn, diamond Ge and N₂ molecules.", "The gap in r²SCAN is typically 20 to 30% too narrow, by our tests."], "structure": {"cell": {"a": 4.552, "c": 8.742}, "sites": [["Zn", "4a", 0, 0, 0], ["Ge", "4b", 0, 0, 0.5], ["N", "8d", 0.2823, 0.25, 0.125]], "relaxed_in": "r²SCAN", "before_relaxation": {"source": "a calculated one from the Alexandria database", "space_group": "I-42d", "cell": {"a": 4.603, "c": 8.845}, "sites": [["Zn", "4a", 0, 0, 0], ["Ge", "4b", 0, 0, 0.5], ["N", "8d", 0.2825, 0.25, 0.125]]}}, "values": {"formation_energy_eV_per_atom": -0.33, "energy_above_hull_meV_per_atom": 6, "cohesive_energy_eV_per_atom": 4.06, "band_gap_eV": 2.04, "gap_is_direct": true, "least_direct_gap_eV": 2.04, "density_g_per_cm3": 6.09, "volume_Å3_per_atom": 11.32, "magnetic_order": "none", "dimensions_of_bonding": 3, "is_polar": false, "nearest_neighbours_Å": {"Ge–N": 1.86, "Zn–N": 2.03}, "neighbours": {"Zn": "4 N at 2.03 Å [ZnN₄ tetrahedron, angles 107 to 115°]", "Ge": "4 N at 1.86 Å [GeN₄ tetrahedron]", "N": "2 Ge at 1.86 Å and 2 Zn at 2.03 Å"}, "shortest_distances_of_other_pairs_Å": {"Zn–Zn": 3.16, "Zn–Ge": 3.16, "Ge–Ge": 3.16}, "lowest_mixture_of_other_formulas": [{"formula": "Ge3N4", "space_group": "P6_3/m", "share_of_atoms": 0.583, "formation_energy_eV_per_atom": -0.164, "structure_is_from": "the Materials Project"}, {"formula": "Zn3N2", "space_group": "Ia-3", "share_of_atoms": 0.417, "formation_energy_eV_per_atom": -0.029, "structure_is_from": "the Materials Project"}], "energy_above_that_mixture_meV_per_atom": -223}, "measured": ["Measured on ZnGeN2 (Pna21): band gap 3.2 eV (powder, diffuse reflectance at room temperature).", "Measured on ZnGeN2 (Pna21): band gap 3.4 eV (photoluminescence).", "Measured on ZnGeN2 (Pna21): band gap 3.4 eV (vapor-liquid-solid grown, photoluminescence).", "Measured on ZnGeN2 (Pna21): band gap 3.42 eV (powder).", "Measured on ZnGeN2 (Pna21): band gap 3.4 eV (direct).", "Measured on ZnGeN2 (Pna21): volume 11.40 Å³/atom (diffraction)."], "notes_on_the_results": {"notes": ["Through its 4 N, Zn shares corners with 4 Zn (Zn–N–Zn 102°) and 8 Ge. Through its 4 N, Ge shares corners with 8 Zn and 4 Ge (Ge–N–Ge 116°).", "The crystal lies 6 meV per atom above another structure of this formula, a measured one (COD 1528213) in space group Pna2_1. That structure has a formation energy of −0.336 eV per atom and 11.3 Å³ per atom, and is listed with 16 atoms in its primitive cell. On its own mesh of k-points, that structure's gap is 2.3 eV in r²SCAN.", "No moments survive from a start with parallel spins.", "The band gap is direct, at Γ."]}, "run_times": {"relaxation_and_ground_state": ["The learned potential PET-MAD, first guess at the structure, which DFT may not use (8 atoms): 11 s on 4 vCPUs (AMD EPYC).", "r²SCAN single point, 2 runs (8 atoms): 5 s (432 k-points) and 6 s (5×5×5 k-mesh, spin-polarised) on 4 vCPUs (AMD EPYC).", "r²SCAN relaxation (8 atoms, 5×5×5 k-mesh, 5 steps): 5 s on 4 vCPUs (AMD EPYC).", "r²SCAN single point with band energies, 2 runs (8 atoms, 5×5×5 k-mesh): 3 s (bands at 3 k-points) and 8 s (bands at 70 k-points) on 4 vCPUs (AMD EPYC).", "Together these used 2.5 vCPU-minutes."]}}